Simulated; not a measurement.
{"formula": "CaLa2CoO6", "space_group": "P-1", "property": "magnetic ground state among collinear orders", "method": {"name": "r²SCAN+U (U = 2.3 eV on Co)", "program": "dft", "known_error": "On oxides and halides with a U in our tests, it told rightly whether a magnet has a net moment or is an antiferromagnet in 158 of 184, missed measured ordered moments by 0.3 μB on average, and gave an order to 10 of 11 that really have none. Its competing phases and elements may have used any of our builds. Put on one zero, their energies agreed within 0.13 meV per atom in nine of ten, but about one magnetic run in fifty ended in another state."}, "notes": ["The moments are spins alone, and a site's is that within a sphere whose radius is about 0.4 of its atom's shortest bond.", "A label such as Co1 counts that element's sites, in the structure's order.", "The crystal's structure is within 0.1 Å of space group R-3.", "In our tests on oxides, the gap in r²SCAN with a U missed measured ones by 0.5 eV on average, and was about as often too wide as too narrow."], "caution": "Some of these results are doubtful; see the notes after them.", "structure": {"cell": {"a": 5.568, "b": 5.564, "c": 18.846, "alpha": 83.32, "beta": 83.32, "gamma": 62.24}, "sites": [["Ca", "2i", 0.1243, 0.1256, 0.625], ["Ca", "2i", 0.374, 0.3749, 0.8749], ["La", "2i", 0.0513, 0.0538, 0.8105], ["La", "2i", 0.198, 0.1966, 0.439], ["La", "2i", 0.3045, 0.3033, 0.0606], ["La", "2i", 0.4462, 0.4466, 0.6892], ["Co", "1a", 0, 0, 0], ["Co", "1h", 0.5, 0.5, 0.5], ["Co", "2i", 0.2512, 0.2497, 0.25], ["O", "2i", 0.0081, 0.8411, 0.6966], ["O", "2i", 0.0294, 0.3883, 0.1722], ["O", "2i", 0.0747, 0.5965, 0.2861], ["O", "2i", 0.1792, 0.6528, 0.9639], ["O", "2i", 0.2232, 0.8651, 0.0779], ["O", "2i", 0.2428, 0.411, 0.5542], ["O", "2i", 0.2575, 0.0908, 0.9466], ["O", "2i", 0.2778, 0.6348, 0.4223], ["O", "2i", 0.3242, 0.849, 0.536], ["O", "2i", 0.4277, 0.9026, 0.214], ["O", "2i", 0.4731, 0.1109, 0.3277], ["O", "2i", 0.4898, 0.6594, 0.8033]], "relaxed_in": "r²SCAN+U (U = 2.3 eV on Co)", "starting_structure": "a calculated one from the Materials Project"}, "values": {"magnetic_order": "ferrimagnetic", "kind_of_order_is_decided_in_this_method": false, "net_moment_μB_per_formula_unit": 0.0, "site_moments_μB": {"Co1": 1.01, "Co2": 1.01, "Co3": -1.01}, "list_of_orders": [{"order": "the ground state's order (spins opposed in all of the Co2–Co3 pairs at 5.56 Å, all of the Co1–Co3 pairs at 5.56 Å and none of the Co1–Co1 pairs at 5.57 Å)", "energy_meV_per_magnetic_atom": -0.2}, {"order": "spins opposed in all of the Co2–Co3 pairs at 5.56 Å, all of the Co1–Co3 pairs at 5.56 Å and half of the Co1–Co1 pairs at 5.57 Å", "energy_meV_per_magnetic_atom": -0.2}, {"order": "spins opposed in all of the Co2–Co3 pairs at 5.56 Å, none of the Co1–Co3 pairs at 5.56 Å and half of the Co1–Co1 pairs at 5.57 Å", "energy_meV_per_magnetic_atom": -0.2}, {"order": "parallel spins", "energy_meV_per_magnetic_atom": 0}]}, "ground_state": {"method": "r²SCAN+U", "program": "dft", "energy_above_hull_meV_per_atom": 43}, "notes_on_the_results": {"notes": ["By their coarse meshes of k-points, the list's energies can be several meV off.", "The lowest orders that were compared lie within 1 meV per magnetic atom of each other, so in this method the crystal would order only below about 10 K, if at all, unless other pairs of spins couple more strongly.", "The magnetic order is undecided, since the lowest states are too close to rank with confidence. One of them has a net moment of 0.5 μB per formula unit, and the values are for another. Its opposed Co moments are equal, as in an antiferromagnet, and it counts as ferrimagnetic only because no symmetry relates their sites. Spins are opposed in all of the Co2–Co3 pairs at 5.56 Å and in all of the Co1–Co3 pairs at 5.56 Å.", "No state is clearly lower than this one, of those found from 24 collinear starts. The list's distances and energies, per Co, are from rougher runs with fewer k-points, on the structure relaxed from parallel spins. With the two compared states relaxed and with the full k-points, this state lies 0.2 meV per Co below parallel spins. In the rougher runs, an opposed order at −0.1 meV per Co has a gap in r²SCAN+U that is 0.10 eV wider than parallel spins'. The list leaves out further states, from −0.2 up.", "The electrons with a U may settle in several states, and this is the lowest that a search found in this cell. A run that starts from free atoms' orbitals, with high parallel spins, ends instead in another insulating state with moments of 3.3 μB. That lies 111 meV per atom above the lowest state that a search of the orbitals finds, with both on a starting guess that a learned potential had relaxed and DFT hadn't."]}}